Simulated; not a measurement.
{"fragment": "CH3Cl", "formula": "CH3Cl", "face": "HfSi(210)", "about": "Part of a network of reactions for the thermal atomic layer deposition of HfSi on itself. The slab was cut from the crystal at rev-vdW-DF2's lattice (a = 6.878, b = 3.778, c = 5.234 Å), and is 6.0 Å thick, with its lowest 42% of atoms held and Si outermost. In rev-vdW-DF2 it had the lowest surface energy of 39 endings of 9 low-index faces that aren't polar, each in its smallest cell, at chemical potentials midway between those of the film's equilibria with its two neighbouring solids. In rev-vdW-DF2's tests of this slab with Cl, CO and an adatom, a finer k-mesh than the energies' moved an energy of adsorption by up to 0.004 eV (0.2%), a wider cell (where the site was the same) by 0.009 eV (0.5%), and more held layers by 0.07 eV (4.1%), where the percentages are of those energies' mean size.", "method": "Plane-wave PAW DFT. rev-vdW-DF2 made the structures and vibrations, from starts that learned potentials proposed, and r²SCAN+rVV10, optB88-vdW and RPBE are single points on those structures. optB88-vdW is close kin to rev-vdW-DF2, so their agreement shows little, and RPBE has no dispersion, so it binds large fragments too weakly. A star marks what is adsorbed. Each fragment is alone in its cell on a clean face, where a film that grows is crowded and rough. Energies are electronic, with no zero-point energy unless they say so. The slab is Hf24Si24, with its lowest 20 atoms held, in a cell of 1.07 nm² by 22.5 Å, with a dipole correction. Its k-mesh is 2×2 shifted for structures and 3×3 for energies, which are extrapolated from a Gaussian smearing of 0.2 eV. Each energy had a search for lower electronic states. rev-vdW-DF2's also tested for a magnet, and the other methods have spin only where it found one. Free molecules and solids were relaxed in rev-vdW-DF2 too, in cells and meshes of their own, and each method has one cutoff for them and the slab. Atoms count as bonded within 1.22 times the sum of their covalent radii plus 0.1 Å, and hollows of different stacking aren't told apart. Wavenumbers are with the slab held still, so by the reduced mass the stretch of a bond to one of its atoms is too low, by up to about half where that atom is much the lighter.", "search": "The learned potential PET-MAD relaxed 40 starts, which were made by docking it at random sites. It then tried 16 changes to the lowest. Another learned potential relaxed 96 more starts. DFT relaxed 5 of the proposed structures.", "known_errors": ["Against 9 binding energies of H, O and small molecules on Ru, Rh and Ir, derived from measurements, the mean absolute error was 0.33 eV (29% of the mean size) in rev-vdW-DF2, 0.49 (43%) in r²SCAN+rVV10, 0.33 (29%) in optB88-vdW and 0.29 (25%) in RPBE. In rev-vdW-DF2, all of them were too strong. RPBE's error is mostly that of NH₃ and two alkanes, which it binds too weakly or not at all. In rev-vdW-DF2, 7 differences between them of over 0.2 eV (0.61 on average) were 25% off, and 100% had the right sign. So rev-vdW-DF2 missed our pass mark (0.2 eV and 25%, with differences under 50% off and 85% right in sign). Trends between faces are barely tested. No measured case had a halogen, a precursor or a large ligand, or was on Mo or a compound.", "A random 75 early fragments were searched again, about three times as hard and from another seed. In rev-vdW-DF2 that found a state over 0.1 eV lower (3% of a mean formation energy) in 6 of them, by at most 0.8 eV. The larger ones among them had had about 50 to 65 starts on PET-MAD, where later ones have 112."], "adsorption_energy_eV": {"reaction": "CH3Cl(g) → CH3Cl*", "rev-vdW-DF2": -0.79, "r²SCAN+rVV10": -0.86, "optB88-vdW": -0.83, "RPBE": -0.25, "range": "0.61 eV, 89% of their mean size (0.07 eV without RPBE)", "signs": "agree"}, "formation_energy_eV": {"reaction": "CH4(g) + HCl(g) → CH3Cl* + H2(g)", "rev-vdW-DF2": 0.05, "r²SCAN+rVV10": 0.08, "optB88-vdW": -0.01, "RPBE": 0.69, "range": "0.70 eV, 337% of their mean size (0.09 eV without RPBE)", "signs": "too near zero to tell"}, "desorption": {"about": "Whole, by detailed balance with an ideal gas, assuming that every collision sticks with no barrier, on 15 sites a nm². It may react sooner. The adsorbate's atoms vibrate harmonically on a rigid slab, with imaginary modes and those under 50 cm⁻¹ raised to that, which understates the entropy of what is loosely bound.", "°C": [200, 300, 400], "rev-vdW-DF2_zero_point_change_on_adsorbing_eV": 0.03, "free_energy_of_adsorption_at_10_Pa_eV": {"rev-vdW-DF2": [0.32, 0.54, 0.75], "r²SCAN+rVV10": [0.25, 0.47, 0.68], "optB88-vdW": [0.28, 0.5, 0.71], "RPBE": [0.87, 1.08, 1.3]}, "log10_rate_constant_per_s": {"rev-vdW-DF2": [7.5, 8.7, 9.6], "r²SCAN+rVV10": [6.7, 8.1, 9.1], "optB88-vdW": [7.1, 8.4, 9.3], "RPBE": [13.3, 13.5, 13.7], "range": [6.6, 5.4, 4.6], "range_without_RPBE": [0.8, 0.6, 0.5]}}, "in_rev-vdW-DF2": {"bonded": "Cl to 1 Hf", "bonds_to_the_slab_Å": {"Cl5–Hf(s)": [2.67]}, "own_bonds_Å": {"C1–H2": 1.09, "C1–H3": 1.09, "C1–H4": 1.09, "C1–Cl5": 1.82}, "bader_charge_e": -0.05, "bader_charges_e": {"C1": 0.09, "H2": 0.06, "H3": 0.06, "H4": 0.07, "Cl5": -0.33}, "work_function_eV": {"clean": 4.4, "with_it": 3.76}, "d_band_centre_of_the_bonded_atoms_when_clean_eV": 1.36, "largest_move_of_a_slab_atom_Å": 0.1, "wavenumbers_cm-1": "29 63 70 127 143 188 617 982 983 1303 1403 1413 2967 3076 3087", "poses_and_their_eV_above_it_on_the_structures_mesh": [["Cl to 1 Hf", 0.0], ["Cl to 1 Hf", 0.02], ["Cl to 1 Hf", 0.07]], "structure_Å": "C1 0.00 0.00 3.06; H2 0.40 -0.91 2.59; H3 -0.18 -0.13 4.13; H4 0.63 0.87 2.84; Cl5 -1.63 0.31 2.30; Hf(s) -1.43 0.66 -0.34"}, "run_times": ["a search for a fragment's poses with the learned potential PET-MAD (53 atoms): 119 s on 16 vCPUs (Intel Xeon).", "relaxations with a learned potential, and not DFT (53 atoms): 7 s on one shared H100.", "rev-vdW-DF2 relaxation of a slab, 6 runs (48 to 53 atoms): 69 to 181 s each on 16 vCPUs (AMD EPYC, Intel Xeon).", "rev-vdW-DF2 single point on a slab, with a search for lower electronic states, 3 runs (48 to 53 atoms): 25 to 250 s each on 16 vCPUs (Intel Xeon).", "r²SCAN+rVV10 single point on a slab, with a search for lower electronic states, 2 runs (48 to 53 atoms): 90 to 230 s each on 16 vCPUs (AMD EPYC).", "optB88-vdW single point on a slab, with a search for lower electronic states, 2 runs (48 to 53 atoms): 49 to 50 s each on 16 vCPUs (AMD EPYC).", "RPBE single point on a slab, with a search for lower electronic states, 2 runs (48 to 53 atoms): 24 to 43 s each on 16 vCPUs (AMD EPYC, Intel Xeon).", "rev-vdW-DF2 force constants of an adsorbate by finite differences in the DFT code (53 atoms): 486 s on 16 vCPUs (AMD EPYC)."]}